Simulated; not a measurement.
{"formula": "CuZn2F8", "space_group": "C2/m", "property": "plasma frequency and Fermi velocity", "method": {"name": "r²SCAN", "program": "The DFT code and BoltzTraP2 26.3.1", "known_error": "In our tests on 28 metals, its plasma frequencies missed the measured ones by 13% in the median and were mostly too high, most of all in the magnets Fe and FeSn, at 1.7 and 2.6 times the measured."}, "notes": ["BoltzTraP2 interpolated the bands from 1269 irreducible k-points. The sums over the Fermi surface are at 300 K, without spin–orbit coupling. The plasma frequency is Drude's, unscreened. All electrons are taken to have one mean free path λ, which isn't calculated. Correlations that make electrons heavier are left out.", "These are the figures of the magnetic order that is given, and can change much with that order.", "The remaining notes are on the crystal's structure and ground state.", "Without a U, r²SCAN can turn an insulating oxide or halide with moments into a metal.", "r²SCAN can give a metal moments that are too large, or that the real one lacks, and can choose the wrong order."], "caution": "The crystal's structure or ground state is in some doubt; see the notes after the results.", "structure": {"cell": {"a": 8.801, "b": 6.475, "c": 4.318, "beta": 90.92}, "sites": [["Cu", "2a", 0, 0, 0], ["Zn", "4i", 0.3754, 0, 0.7455], ["F", "4i", 0.1607, 0, 0.7293], ["F", "4i", 0.4034, 0, 0.26], ["F", "8j", 0.1077, 0.203, 0.2173]], "relaxed_in": "r²SCAN", "starting_structure": "a calculated one from the Alexandria database"}, "values": {"plasma_frequency_eV": 1.6, "rms_fermi_velocity_1e5_m_per_s": 2.33, "resistivity_times_mean_free_path_1e-16_ohm_m2": 46.3, "lowest_plasma_frequency_eV": 0.38, "highest_plasma_frequency_eV": 2.24, "resistivity_times_mean_free_path_along_best_axis_1e-16_ohm_m2": 25.1, "resistivity_times_mean_free_path_along_worst_axis_1e-16_ohm_m2": 643, "spin_polarisation_of_current_percent": 100}, "ground_state": {"method": "r²SCAN", "program": "dft", "energy_above_hull_meV_per_atom": 71, "magnetic_order": "ferromagnetic", "kind_of_order_is_decided_in_this_method": false}, "notes_on_the_results": {"notes": ["The plasma frequency is 2.24 eV along b, 1.58 at 3° from a and 0.38 at 3° from the normal to the ab plane, with a root mean square of 1.60.", "The resistivity times λ is 25.1 × 10⁻¹⁶ Ω m² along b, 42.7 at 2° from a and 643 at 2° from the normal to the ab plane, with a harmonic mean of 46.3.", "The mean plasma frequency is 1.60 eV for the majority spin and 0.00 eV for the minority spin, which add in squares. In these sums the two spins have 0.20 and 0.00 states per eV and atom. With one relaxation time, the current's spin polarisation is 100%, in favour of the majority spin.", "The remaining notes are on the crystal's structure and ground state.", "The magnetic order is undecided, since the lowest states are too close to rank with confidence.", "The ground state's Fermi level lies about 0.4 eV below a gap of about 0.7 eV, with 1 hole between them for every 11 atoms."]}, "run_times": {"this_property": ["r²SCAN single point with band energies, 7 runs (11 atoms, 720 k-points, spin-polarised): from 28 s (bands at 172 k-points) to 41 s (bands at 320 k-points) on 16 vCPUs (AMD EPYC), summing to 3.8 min.", "BoltzTraP2, band interpolation and Boltzmann transport, 3 runs (11 atoms, 6 bands): from 5 s (172 irreducible k-points) to 9 s (1,269 irreducible k-points) on 4 vCPUs (Intel Xeon), summing to 19 s.", "Together these used 62 vCPU-minutes."]}}